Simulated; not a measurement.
{"formula": "Y6CTe5", "space_group": "C2/m", "property": "plasma frequency and Fermi velocity", "method": {"name": "r²SCAN+rVV10", "program": "The DFT code and BoltzTraP2 26.3.1", "known_error": "In our tests on 28 metals, its plasma frequencies missed the measured ones by 13% in the median and were mostly too high, most of all in the magnets Fe and FeSn, at 1.7 and 2.6 times the measured."}, "notes": ["BoltzTraP2 interpolated the bands from 553 irreducible k-points. The sums over the Fermi surface are at 300 K, without spin–orbit coupling. The plasma frequency is Drude's, unscreened. All electrons are taken to have one mean free path λ, which isn't calculated. Correlations that make electrons heavier are left out."], "values": {"plasma_frequency_eV": 2.78, "rms_fermi_velocity_1e5_m_per_s": 3.75, "resistivity_times_mean_free_path_1e-16_ohm_m2": 24.9, "lowest_plasma_frequency_eV": 2.71, "highest_plasma_frequency_eV": 2.87, "resistivity_times_mean_free_path_along_best_axis_1e-16_ohm_m2": 24.5, "resistivity_times_mean_free_path_along_worst_axis_1e-16_ohm_m2": 25.2}, "structure": {"cell": {"a": 7.402, "b": 12.738, "c": 7.282, "beta": 109.48}, "sites": [["Y", "4i", 0.2045, 0, 0.7757], ["Y", "8j", 0.2097, 0.1406, 0.2115], ["C", "2a", 0, 0, 0], ["Te", "2d", 0, 0.5, 0.5], ["Te", "4g", 0, 0.336, 0], ["Te", "4h", 0, 0.18, 0.5]], "relaxed_in": "r²SCAN+rVV10", "starting_structure": "a calculated one from the Alexandria database"}, "ground_state": {"method": "r²SCAN+rVV10", "program": "dft", "energy_above_hull_meV_per_atom": 0, "magnetic_order": "none"}, "notes_on_the_results": {"notes": ["The plasma frequency is 2.87 eV at 9° from [10−1], 2.76 at 10° from [101] and 2.71 along b, with a root mean square of 2.78. On their own k-mesh, these sums have 0.57 states per eV and atom at the Fermi level.", "The resistivity times λ is 24.5 × 10⁻¹⁶ Ω m² at 9° from the normal to the bc plane, 25.1 along b and 25.2 at 9° from c, with a harmonic mean of 24.9."]}, "run_times": {"this_property": ["r²SCAN+rVV10 single point with band energies, 5 runs (12 atoms, 135 k-points): from 14 s (bands at 88 k-points) to 33 s (bands at 553 k-points) on 16 vCPUs (AMD EPYC), summing to 1.9 min.", "BoltzTraP2, band interpolation and Boltzmann transport, 3 runs (12 atoms, 4 bands): from 3 s (88 irreducible k-points) to 3 s (553 irreducible k-points) on 4 vCPUs (AMD EPYC), summing to 9 s.", "Together these used 32 vCPU-minutes."]}}